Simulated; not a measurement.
{"formula": "Pb5Zr4TiO15", "space_group": "Cm", "property": "surface energy and band edges", "of": {"face": "(1 1 2)", "terminations": ["O, with Zr at 0.11 Å and O at 0.46 Å beneath it as cut", "PbO2, with Ti at 0.39 Å beneath it as cut"]}, "method": {"name": "r²SCAN on a slab", "program": "dft"}, "notes": ["The cut parts a slightly buckled plane of atoms, and a face that ends in the whole plane can have very different values.", "The slab's two sides differ, so its energy and stress are their means, and any pair of numbers is in the order of the terminations.", "The slab is bare and stoichiometric. A learned potential (PET-OMat) chose its cut.", "The values leave out spin–orbit coupling.", "The remaining notes are on the crystal's structure and ground state.", "In a wide-gap oxide of Ti, V, Nb, Ta, Mo or W, the gap in r²SCAN is typically 0 to 15% below the measured edge of absorption, by our tests.", "With spin–orbit coupling a gap in r²SCAN is usually too narrow, so it needn't be nearer the real one than the gap without."], "caution": "Some of these results are doubtful; see the notes after them.", "structure": {"cell": {"a": 5.959, "b": 5.865, "c": 20.567, "beta": 90.74}, "sites": [["Pb", "2a", 0, 0, 0], ["Pb", "2a", 0.0004, 0, 0.204], ["Pb", "2a", -0.0019, 0, 0.7963], ["Pb", "2a", -0.0017, 0, 0.408], ["Pb", "2a", 0.9945, 0, 0.5936], ["Zr", "2a", 0.4425, 0, 0.704], ["Zr", "2a", 0.4457, 0, 0.315], ["Zr", "2a", 0.4443, 0, 0.9077], ["Zr", "2a", 0.4455, 0, 0.1115], ["Ti", "2a", 0.468, 0, 0.5099], ["O", "2a", 0.3956, 0, 0.6049], ["O", "2a", 0.4003, 0, 0.0126], ["O", "2a", 0.4, 0, 0.421], ["O", "2a", 0.3993, 0, 0.8088], ["O", "2a", 0.402, 0, 0.2165], ["O", "4b", 0.1554, 0.2525, 0.5147], ["O", "4b", 0.1613, 0.2368, 0.7122], ["O", "4b", 0.1637, 0.2364, 0.1196], ["O", "4b", 0.1655, 0.2375, 0.3231], ["O", "4b", 0.1624, 0.2363, 0.9157]], "relaxed_in": "r²SCAN", "starting_structure": "a calculated one from the Materials Project", "slab": {"atoms": 125, "thickness_A": 19.3, "surface_cell": {"a": 4.18, "b": 22.27, "gamma": 89.2}}}, "values": {"mean_surface_energy_J_per_m2": null, "ionisation_energy_eV": null, "electron_affinity_eV": null}, "ground_state": {"method": "r²SCAN", "program": "dft", "energy_above_hull_meV_per_atom": 34, "magnetic_order": "none"}, "notes_on_the_results": {"notes": ["As cut, the slab has an electric field inside, from a polar cut or from charge that passes between its sides, and it wasn't relaxed. Another termination of this face needn't have one. Such a field tilts a slab's levels, and makes its energy depend on its thickness. So its figures are unreliable, and none is given as a value.", "The cut breaks 6.4 Zr–O (2.03 to 2.19 Å), 5.4 Pb–O (2.40 to 2.45 Å) and 1.1 Ti–O (1.83 Å) bonds per nm², besides 15.0 Pb–O (2.96 to 3.06 Å) contacts, for the two new faces together."], "on_the_method": {"known_error": "None applies, since it gives no value."}}, "run_times": {"this_property": ["The learned potential PET-OMat, first guess at the structure, which DFT may not use (25 atoms): 12 s on 4 vCPUs (Intel Xeon).", "The learned potential PET-OMat, screening and relaxations of candidate slabs, 6 runs (at most 128 atoms): from 95 s (1 face) to 7.2 min (14 faces) on 16 vCPUs, summing to 18 min.", "r²SCAN single point, 29 runs: from 18 s (50 atoms, 32 k-points) to 11 min (125 atoms, 39 k-points, cell with vacuum) on 16 vCPUs (AMD EPYC), summing to 2.0 h.", "r²SCAN single point, 3 runs (25 atoms): from 27 s (50 k-points) to 37 s (35 k-points) on 4 vCPUs (AMD EPYC), summing to 1.7 min.", "r²SCAN single point, 3 runs (25 atoms, 30 k-points): 18 to 27 s each on 4 vCPUs, summing to 66 s.", "r²SCAN single point with band energies (25 atoms, 25 k-points, bands at 1 k-point): 18 s on 4 vCPUs (AMD EPYC).", "HSE06 single point with band energies (25 atoms, 25 k-points, bands at 4 k-points): 48 s on 16 vCPUs (AMD EPYC).", "Together these used 37 vCPU-hours.", "These runs were for 12 cuts of its faces together."]}}